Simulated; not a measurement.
{"formula": "Ca3AgSi3", "space_group": "C2/m", "property": "optical response and colour of a metal", "method": {"name": "r²SCAN", "program": "dft", "known_error": "In our tests on 21 metals, its reflectance near 633 nm missed the measured one by 4 percentage points in the median, but by 19 to 28 in copper, TiN and AuAl₂, and in an earlier test by 38 in VN."}, "notes": ["The spectrum is that of independent particles, without local fields or spin–orbit coupling. The free electrons' damping isn't calculated, but taken as 0.1 eV. The transitions between bands are smeared by 0.1 eV, and their lifetimes, which would smooth peaks and dips, are left out.", "A reflectance is a flat surface's at normal incidence, and the colour is that of its mirror reflection in daylight. They and ε are means over polarisations. The film is free-standing and has that mean ε, and the sunlight is AM1.5G. The sphere is far smaller than the wavelength, and a value for a range is a mean over photon energy.", "The lowest plasmon is taken as the first energy at which ε₁ rises through zero with an ε₂ under 2, or under 5 if that zero is sharp. The strongest peak of energy loss can lie far higher. Over 8 eV ε₁ often grazes zero, so the plasmon can be many eV wide, and another zero could have counted. Its energy hasn't been tested against measurement."], "structure": {"cell": {"a": 10.672, "b": 4.469, "c": 14.182, "beta": 110.91}, "sites": [["Ca", "4i", 0.0431, 0, 0.3805], ["Ca", "4i", 0.1025, 0, 0.9231], ["Ca", "4i", 0.2459, 0, 0.2252], ["Ag", "4i", 0.2467, 0, 0.6064], ["Si", "4i", 0.3828, 0, 0.4572], ["Si", "4i", 0.3995, 0, 0.9254], ["Si", "4i", 0.46, 0, 0.7758]], "relaxed_in": "r²SCAN", "starting_structure": "a guess, made by putting other elements into another crystal's structure, and relaxing or resizing it with learned potentials"}, "values": {"unscreened_plasma_energy_of_free_electrons_eV": 2.56, "least_unscreened_plasma_energy_over_polarisations_eV": 1.25, "polarisation_of_plasmon_and_onset": "in the direction in which the crystal conducts best", "lowest_plasmon_eV": 13.38, "interband_onset_eV": null, "reflectance_percent": {"450 nm": 46, "550 nm": 41, "633 nm": 40, "650 nm": 39}, "permittivity_at_633_nm": {"ε1": 11, "ε2": 13}, "interband_ε2": {"0.5 eV": 10, "0.75 eV": 9.0, "1 eV": 10, "1.25 eV": 11, "1.5 eV": 9.4, "2 eV": 13, "3 eV": 14, "5 eV": 6.5}, "colour_CIELAB": {"L*": 71, "a*": 0, "b*": -5, "C*": 5}, "sunlight_absorbed_by_an_opaque_piece_percent": 58, "daylight_through_a_10_nm_film_percent": 30, "width_of_hyperbolic_range_eV": 0.15, "absorption_of_a_small_sphere_in_water_um2_per_um3": {"400 to 700 nm": 11, "700 to 1350 nm": 6.1}, "mean_interband_ε2_from_800_to_2500_nm": 9.9}, "ground_state": {"method": "r²SCAN", "program": "dft", "energy_above_hull_meV_per_atom": 0, "magnetic_order": "none"}, "notes_on_the_results": {"notes": ["The free electrons' plasma energy is 2.56 eV (3.4 along b, 2.5 at 6° from a and 1.3 nearly perpendicular to the ab plane). The plasmon is given for light polarised in the direction in which the crystal conducts best. That polarisation's ε₁ first rises through zero at 0.98 eV, but with an ε₂ of 5.7 that is too damped to count as a plasmon. The lowest zero that is sharp, or has little loss, is the plasmon at 13.38 eV.", "Up to 8 eV, the mean ε₂ of the transitions between bands has local peaks of 11 at 1.1 eV and 16 at 2.8 eV. For light polarised in the direction in which the crystal conducts best, the ε₂ of the transitions between bands is already over 1 at 0.3 eV, the lowest energy that is looked at, so no onset is given. A clear window, in which it stays under 1 just above the plasmon, is looked for only where the plasmon lies under 5 eV.", "At 633 nm, by axis, ε is 7.5 + 13i nearly perpendicular to the bc plane, 8.8 + 6.1i along b and 18 + 19i at 5° from c. Depending on the polarisation, the reflectance runs from 30 to 49%, a contrast of 19 points.", "Between 0.5 and 5 eV, a small sphere of it in water absorbs with its most prominent peak at 0.91 eV, where its cross-section for each volume is 7.3 μm² per μm³ and ε is −2.4 + 5.7i for the polarisation that absorbs most. By 5 eV that cross-section has risen further, to 75. The sphere's plasmon needs ε₁ near −3.5 and a small ε₂.", "From 0.66 eV to 0.81 eV the crystal is hyperbolic: ε₁ is negative for one polarisation and positive for another, and in both larger in size than ε₂. The loss matters least at 0.75 eV, where ε is −9.7 + 7.4i along b and 15 + 11i at 3° from c. Its lower end is set by the positive ε₁, and just beyond it ε is 13 + 14i at 4° from c. Its upper end is set by the negative ε₁, and just beyond it ε is −6.1 + 6.4i along b."]}, "run_times": {"this_property": ["r²SCAN single point with independent-particle optics (14 atoms, 225 k-points, 181 bands, k·p interpolation between the k-points): 74 s on 16 vCPUs (AMD EPYC)."]}}